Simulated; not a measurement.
{"material": "amorphous Zr₅₆Hf₂₃La₁₃Si₈ oxide", "nominal_atomic_percent": {"Hf": 7.84, "La": 4.43, "O": 65.93, "Si": 2.73, "Zr": 19.08}, "how_its_cells_were_made": "The learned potential PET-MAD-S 1.6 cooled 6 melts of about 101 atoms (starting temperature 4000 to 4300 K) at 88 to 94 K/ps, with its pressure corrected to DFT's, to 45% of their starting temperature, and then to 300 K in a few ps. VASP, in r²SCAN+rVV10 without spin, then relaxed each glass's atoms and volume at 0 K. Springs kept the hot anions from pairing. So fast a quench leaves more disorder than a real glass has, and the composition may really crystallise or unmix.", "cell": "Number 1 of 6. One cell's values scatter about the glass's.", "atoms_in_the_cell": {"Hf": 8, "La": 4, "O": 66, "Si": 3, "Zr": 19}, "structure": {"method": "A learned potential's quench, last relaxed in r²SCAN+rVV10 by our DFT code.", "cubic_cell_side_angstrom": 10.928, "positions_angstrom": {"Hf": [[7.5, 4.69, 2.67], [1.49, 3.21, 2.69], [5.08, 2.79, 4.08], [5.96, 7.6, 1.3], [4.27, 9.9, 6.72], [2.26, 8.03, 8.54], [9.74, 7.66, 0.66], [5.95, 6.84, 5.15]], "La": [[0.73, 5.04, 10.47], [3.03, 2.95, 6.93], [2.24, 7.84, 1.97], [7.62, 4.27, 10.16]], "O": [[3.18, 5.06, 10.48], [8.58, 10.89, 8.11], [2.46, 8.7, 10.51], [0.19, 2.42, 7.25], [10.85, 0.86, 9.3], [1.76, 7.24, 4.21], [4.2, 5.94, 5.1], [9.26, 6.24, 10.18], [4.43, 0.97, 3.42], [5.37, 4.49, 3.09], [0.22, 3.46, 1.25], [2.85, 0.35, 10.72], [9.1, 5.16, 7.42], [0.54, 0.82, 0.98], [4.94, 1.01, 9.53], [3.72, 6.48, 8.33], [5.97, 7.99, 3.36], [9.21, 0.13, 5.71], [8.05, 1.92, 10.44], [2.5, 8.54, 6.6], [7.07, 2.74, 3.53], [6.36, 5.9, 6.96], [0.46, 4.17, 4.21], [5.58, 3.16, 5.91], [10.21, 8.83, 6.89], [5.28, 3.39, 0.18], [1.7, 9.76, 3.48], [1.23, 1.35, 3.43], [3.1, 2.9, 1.39], [6.79, 10.89, 4.89], [9.57, 1.35, 2.89], [10.47, 6.47, 5.5], [6.55, 5.66, 1.18], [2.52, 5.07, 2.63], [7.87, 8.63, 1.1], [6.7, 10.54, 10.6], [4.75, 9.49, 1.52], [10.14, 8.64, 9.86], [3.07, 3.13, 4.5], [8.52, 3.65, 1.37], [4.25, 3.7, 8.65], [8.83, 6.38, 2.39], [4.04, 9.7, 4.7], [4.18, 6.76, 1.39], [7.79, 8.12, 5.29], [6.07, 10.69, 7.44], [7.54, 5.53, 4.6], [0.95, 10.67, 5.74], [0.45, 6.62, 1.08], [5.55, 8.32, 6.47], [10.18, 3.31, 9.71], [8.86, 3.12, 5.53], [7.74, 8.12, 8.12], [9.22, 10.83, 0.77], [1.6, 4.74, 6.5], [10.18, 8.86, 3.79], [1.22, 9.85, 8.47], [5.65, 8.17, 10.33], [5.74, 5.68, 9.52], [7.17, 2.92, 8.16], [1.82, 2.78, 9.29], [4.17, 9.11, 8.58], [3.37, 0.74, 6.35], [0.73, 6.73, 8.58], [7.13, 10.88, 2.3], [0.29, 9.18, 1.24]], "Si": [[4.21, 5.21, 9.23], [7.72, 10.28, 0.92], [0.28, 2.38, 8.88]], "Zr": [[4.29, 4.74, 1.4], [7.69, 9.78, 6.53], [9.13, 7.17, 4.22], [3.66, 2.34, 10.41], [9.65, 7.29, 8.35], [10.92, 10.68, 2.63], [5.83, 7.47, 8.41], [7.02, 1.0, 8.97], [0.96, 10.27, 10.49], [9.66, 2.01, 0.75], [4.51, 10.04, 10.45], [7.32, 4.14, 6.59], [5.57, 10.11, 3.37], [10.55, 4.35, 6.07], [2.35, 5.43, 4.67], [8.3, 1.38, 4.39], [2.66, 0.39, 4.44], [10.59, 10.83, 7.36], [0.83, 8.66, 5.31]]}}, "density": {"method": "The volume that VASP's r²SCAN+rVV10 gave after the learned potential's quench.", "known_error": "It was 4% from the measured density (root mean square) in 45 oxide glasses and dense films.", "g_per_cm3": 6.18}, "thermal_conductivity": {"method": "Calculated by the harmonic theory of Allen and Feldman, in r²SCAN+rVV10 without spin, by our plane-wave PAW DFT code. That relaxed the cell's atoms again at its volume, to 0.003 eV/Å, and found its force constants by perturbation theory, at 500 eV and Γ. They were interpolated to 4×4×4 wavevectors, with the long-ranged forces of the Born charges. A mode's diffusivity sums its couplings to the others by the heat flux, and we gave that sum's delta function a Gaussian's standard deviation of 1.1 meV, which is four spacings of the lower half of the modes. The modes have Bose–Einstein statistics, and the structure is frozen at every temperature. Anharmonicity, the long free paths of sound waves, any electrons' heat and a film's interfaces are left out.", "known_error": "It usually reads low, and it failed its check on films. For about 55 bulk oxide glasses at room temperature, it gave a median 0.8 of the measured value, and 0.65 to 1.1 for eight in ten. About a quarter of those were measured as diffusivities, which we multiplied by our own heat capacities. For 19 oxide and nitride films the median was 0.8 too, but that range was 0.5 to 1.6, and it predicted the changes between one laboratory's films no better than assuming none. In–Zn and In–Ga–Zn oxides read 0.45 to 0.75, and no oxide of Hf or Zr could be checked. Other temperatures are nearly unchecked, and the cold values can be much lower still, as Si₃N₄'s was at 100 K.", "at_300_k_w_per_m_k": 0.872, "along_x_y_and_z_at_300_k_w_per_m_k": [0.862, 0.883, 0.872], "by_temperature_w_per_m_k": {"100 K": 0.428, "150 K": 0.6, "200 K": 0.724, "250 K": 0.811, "300 K": 0.872, "400 K": 0.947, "500 K": 0.988, "600 K": 1.01}}, "dielectric_response": {"method": "Perturbation theory in r²SCAN+rVV10 by our DFT code, on a shifted 2×2×2 mesh, with the ions' part from the harmonic modes at Γ. One soft mode can dominate that part in a cell.", "known_error": "These weren't themselves checked against measurements. In 356 oxide cells both constants were a median 2% above those of a method in VASP, whose static constant erred by about 25% against measured oxides. That one was 1.6 to 1.8 times too high for five of nine films with much La or Zr, and only 0.4 to 0.6 of the four highest measured constants, those of Nb₂O₅, SrTa₂O₆, LaLuO₃ and a bismuth borate.", "electronic_dielectric_constant": 4.3, "static_dielectric_constant": 24.7, "mean_born_charges_e": {"Hf": 5.03, "La": 4.29, "O": -2.51, "Si": 3.39, "Zr": 5.15}}, "run_times": ["r²SCAN+rVV10 relaxation, perturbation theory with a field and Allen–Feldman sums in our DFT code (100 atoms): 690 s on 16 vCPUs (AMD EPYC)."]}